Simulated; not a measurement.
{"material": "amorphous Sc₂Si₂O₇ on GaAs", "family": "amorphous insulators on silicon, germanium and other cubic channels", "design": {"channel": "GaAs", "host": "Si", "guest": "Sc", "share": 0.5, "nitrogen": 0}, "what": "one periodic stack of amorphous Sc₂Si₂O₇ and GaAs(001), with two interfaces", "formula": "Ga48Sc26As40O103Si26", "method": "A stack is periodic, with two abrupt interfaces on GaAs(001), and has no native oxide, interlayer, hydrogen or fixed charge. Both of the channel's faces end in Ga. The insulator has just enough extra anions to take the electrons of the faces' cut bonds. The insulator was melted and quenched between the faces by the learned potential PET-MAD, with every mass set to 25 u, under restraints that keep the channel whole, its back bonds free of anions, the anions apart and the film unpolarised. Then r²SCAN relaxed it for up to about eight steps at one k-point, with the channel's inner planes held, and lined up the two sides by the potentials at their atoms. The insulator's edges are medians over 6 cells of the glass alone, which PET-MAD quenched and r²SCAN relaxed. They are from PBE0 with 1/ε∞ of exact exchange, in one snapshot of PET-MAD's zero-point and 300 K vibrations. The channel's edges are HSE06's at r²SCAN's lattice, with the valence edge raised as spin–orbit coupling raises r²SCAN's. The code is our DFT code, but for the channel's lattice and spin–orbit shift and the glass's ε∞, which are VASP's.", "check_against_measurements": {"summary": "This method failed its check, against internal photoemission from one group on 12 channels and photoemission from seven groups on silicon. Between channels, a change in the insulator's conduction edge over the channel's valence edge was 0.68 eV off (root mean square), where 0.5 was allowed and predicting no change gives 0.70. A change of insulator was 0.69 eV off for electrons, against 0.64, and 0.87 for holes, against 0.92. Without silica, both were about twice as far off as predicting no change. Against internal photoemission, the conduction edges of insulators other than silica lay 0.5 eV too low on silicon, on average, and 0.5 eV too high on germanium. Barriers for holes were 0.7 eV too high on average, and Al₂O₃'s and HfO₂'s on silicon 0.9 to 2.3 eV too high. Nine of the alloy channels weren't compared, SiGe among them. The channel's gap, which the barrier for electrons subtracts, is unchecked, as are the density, the permittivity and the bonds.", "properties": {}}, "caveats": ["The potential feels no long-range field, and it sets where the ions near the interface end up, and so the interface's dipole. Melting eight pairs again in r²SCAN moved their mean barriers by up to 0.7 eV, and the standard errors leave that out.", "A stack has a gap if r²SCAN gives it over 0.3 eV at its one k-point. The others are averaged in, and the mean is unsound if they are the majority.", "By our own rule, a cell is partly crystallised if its cations' strongest Bragg peak is over half a perfect crystal's. Glassy ones have 0.15 to 0.4 of it, and some lie between.", "The hybrid's gaps of these glasses can miss those of real films by about 2 eV either way. Silica's is 9.9 eV against a measured 8.9 (Afanas'ev and Stesmans, 2000)."], "this_stack": {"electron_barrier_ev": 2.833, "hole_barrier_ev": 3.397, "r2scan_gap_at_one_k_point_ev": 1.638}, "mean_of_all_stacks": {"electron_barrier_ev": 2.485, "hole_barrier_ev": 3.744, "percent_with_a_gap": 100.0}, "partly_crystallised": false, "strongest_bragg_peak_of_the_cations": 0.17, "mean_atom_of_the_channel_faces": {"bonds_to_insulator_anions": 1.812, "bonds_to_insulator_cations": 0.062, "bonds_along_the_face": 0.0, "share_with_under_four_bonds": 0.188}, "largest_force_left_ev_angstrom": 0.072, "quench_ps": 13.8, "structure_from_learned_potential": {"lattice_angstrom": [[11.336, 0.0, 0.0], [0.0, 11.336, 0.0], [0.0, 0.0, 32.372]], "sites_fractional": [["Ga", 0.0003, 0.9648, 0.4433], ["Ga", 0.2922, 0.2798, 0.4402], ["Ga", 0.009, 0.4871, 0.4331], ["Ga", 0.2628, 0.776, 0.4407], ["Ga", 0.4951, 0.9721, 0.4427], ["Ga", 0.7904, 0.284, 0.4286], ["Ga", 0.5029, 0.4978, 0.4272], ["Ga", 0.7842, 0.7716, 0.4437], ["As", 0.1408, 0.3696, 0.393], ["As", 0.3861, 0.1244, 0.399], ["As", 0.1285, 0.8742, 0.3926], ["As", 0.3731, 0.6343, 0.3938], ["As", 0.6349, 0.3746, 0.3896], ["As", 0.8855, 0.1153, 0.3985], ["As", 0.641, 0.8787, 0.3962], ["As", 0.881, 0.6268, 0.3957], ["Ga", 0.0053, 0.2481, 0.3511], ["Ga", 0.2549, 0.0068, 0.3523], ["Ga", 0.002, 0.7504, 0.3502], ["Ga", 0.2542, 0.5054, 0.3496], ["Ga", 0.4985, 0.244, 0.3503], ["Ga", 0.7506, 0.004, 0.3507], ["Ga", 0.5075, 0.7567, 0.352], ["Ga", 0.7583, 0.5089, 0.3487], ["As", 0.125, 0.125, 0.3064], ["As", 0.375, 0.375, 0.3064], ["As", 0.125, 0.625, 0.3064], ["As", 0.375, 0.875, 0.3064], ["As", 0.625, 0.125, 0.3064], ["As", 0.875, 0.375, 0.3064], ["As", 0.625, 0.625, 0.3064], ["As", 0.875, 0.875, 0.3064], ["Ga", 0.0, 0.0, 0.2626], ["Ga", 0.25, 0.25, 0.2626], ["Ga", 0.0, 0.5, 0.2626], ["Ga", 0.25, 0.75, 0.2626], ["Ga", 0.5, 0.0, 0.2626], ["Ga", 0.75, 0.25, 0.2626], ["Ga", 0.5, 0.5, 0.2626], ["Ga", 0.75, 0.75, 0.2626], ["As", 0.125, 0.375, 0.2189], ["As", 0.375, 0.125, 0.2189], ["As", 0.125, 0.875, 0.2189], ["As", 0.375, 0.625, 0.2189], ["As", 0.625, 0.375, 0.2189], ["As", 0.875, 0.125, 0.2189], ["As", 0.625, 0.875, 0.2189], ["As", 0.875, 0.625, 0.2189], ["Ga", 0.0, 0.25, 0.1751], ["Ga", 0.25, 0.0, 0.1751], ["Ga", 0.0, 0.75, 0.1751], ["Ga", 0.25, 0.5, 0.1751], ["Ga", 0.5, 0.25, 0.1751], ["Ga", 0.75, 0.0, 0.1751], ["Ga", 0.5, 0.75, 0.1751], ["Ga", 0.75, 0.5, 0.1751], ["As", 0.125, 0.125, 0.1313], ["As", 0.375, 0.375, 0.1313], ["As", 0.125, 0.625, 0.1313], ["As", 0.375, 0.875, 0.1313], ["As", 0.625, 0.125, 0.1313], ["As", 0.875, 0.375, 0.1313], ["As", 0.625, 0.625, 0.1313], ["As", 0.875, 0.875, 0.1313], ["Ga", 0.9975, 0.0005, 0.0875], ["Ga", 0.2471, 0.252, 0.0862], ["Ga", 0.995, 0.5013, 0.0846], ["Ga", 0.2498, 0.7504, 0.0906], ["Ga", 0.5012, 0.0023, 0.0862], ["Ga", 0.7477, 0.255, 0.0872], ["Ga", 0.4971, 0.4988, 0.0876], ["Ga", 0.7485, 0.7577, 0.0857], ["As", 0.1235, 0.3751, 0.0394], ["As", 0.3764, 0.1309, 0.0424], ["As", 0.129, 0.874, 0.0481], ["As", 0.3695, 0.6273, 0.0473], ["As", 0.6197, 0.3747, 0.0409], ["As", 0.8661, 0.125, 0.0427], ["As", 0.63, 0.8883, 0.0402], ["As", 0.8745, 0.6377, 0.0392], ["Ga", 0.0024, 0.2342, 0.0006], ["Ga", 0.27, 0.9799, 0.0053], ["Ga", 0.0309, 0.7469, 0.9978], ["Ga", 0.228, 0.5332, 0.0008], ["Ga", 0.5072, 0.2368, 0.9943], ["Ga", 0.7271, 0.0399, 0.9915], ["Ga", 0.4955, 0.7534, 0.0054], ["Ga", 0.6945, 0.5558, 0.0095], ["Si", 0.5403, 0.578, 0.7053], ["Si", 0.7245, 0.753, 0.6779], ["Sc", 0.3398, 0.018, 0.7356], ["O", 0.9448, 0.6907, 0.8493], ["Si", 0.3395, 0.5851, 0.6494], ["Si", 0.923, 0.1714, 0.6893], ["O", 0.5797, 0.2737, 0.7074], ["O", 0.9405, 0.043, 0.5665], ["O", 0.8841, 0.3866, 0.4609], ["O", 0.8621, 0.6969, 0.6804], ["O", 0.5597, 0.2556, 0.6272], ["Sc", 0.928, 0.902, 0.6829], ["Sc", 0.1375, 0.3585, 0.6535], ["O", 0.1501, 0.612, 0.8795], ["Sc", 0.5884, 0.0311, 0.9086], ["Si", 0.1845, 0.1106, 0.8098], ["O", 0.2211, 0.254, 0.4904], ["O", 0.3033, 0.0022, 0.6126], ["O", 0.8565, 0.4474, 0.853], ["O", 0.9756, 0.2394, 0.8751], ["Sc", 0.5847, 0.578, 0.6043], ["O", 0.0111, 0.8513, 0.9557], ["O", 0.7591, 0.2326, 0.857], ["Sc", 0.316, 0.7726, 0.7918], ["O", 0.573, 0.0967, 0.8396], ["Sc", 0.1341, 0.184, 0.9065], ["O", 0.2914, 0.5113, 0.534], ["O", 0.419, 0.0994, 0.679], ["O", 0.3753, 0.8589, 0.9798], ["O", 0.6634, 0.7673, 0.4809], ["O", 0.417, 0.9948, 0.9151], ["O", 0.7242, 0.4139, 0.5162], ["O", 0.916, 0.0783, 0.7279], ["Si", 0.9775, 0.2951, 0.571], ["O", 0.6577, 0.6503, 0.5512], ["Sc", 0.4407, 0.4772, 0.5116], ["Si", 0.8595, 0.0723, 0.6069], ["Sc", 0.7925, 0.6068, 0.8494], ["O", 0.2076, 0.6681, 0.746], ["Si", 0.2939, 0.0778, 0.6542], ["O", 0.5967, 0.6466, 0.9809], ["O", 0.3893, 0.6526, 0.833], ["O", 0.4671, 0.8819, 0.8161], ["Si", 0.6093, 0.1623, 0.5936], ["O", 0.4042, 0.3917, 0.4571], ["Sc", 0.2855, 0.6972, 0.5402], ["Si", 0.1394, 0.1483, 0.5097], ["Si", 0.8866, 0.3126, 0.8453], ["O", 0.9929, 0.5749, 0.7312], ["Sc", 0.1351, 0.4491, 0.5343], ["O", 0.4224, 0.7514, 0.9093], ["O", 0.0887, 0.5551, 0.8045], ["O", 0.9405, 0.0734, 0.6516], ["O", 0.4519, 0.6697, 0.5171], ["O", 0.3573, 0.3968, 0.7947], ["O", 0.0482, 0.0645, 0.8058], ["O", 0.7186, 0.4377, 0.6019], ["O", 0.3859, 0.451, 0.8858], ["O", 0.2403, 0.301, 0.9295], ["Si", 0.594, 0.6682, 0.5059], ["O", 0.5325, 0.4349, 0.5608], ["Sc", 0.0611, 0.8941, 0.7841], ["Sc", 0.8874, 0.1111, 0.7884], ["O", 0.5406, 0.0305, 0.4926], ["Sc", 0.201, 0.8025, 0.6964], ["O", 0.395, 0.9092, 0.544], ["Si", 0.3529, 0.3846, 0.93], ["Si", 0.1167, 0.5609, 0.7558], ["O", 0.6801, 0.7226, 0.6305], ["O", 0.8102, 0.4701, 0.6902], ["O", 0.6132, 0.585, 0.8572], ["O", 0.8207, 0.0034, 0.8446], ["Sc", 0.0126, 0.6922, 0.509], ["O", 0.9222, 0.8364, 0.4678], ["O", 0.7851, 0.2131, 0.6867], ["O", 0.0552, 0.8249, 0.643], ["Sc", 0.6568, 0.1236, 0.7214], ["O", 0.9342, 0.7581, 0.5625], ["Sc", 0.5496, 0.7568, 0.859], ["O", 0.1494, 0.7744, 0.8196], ["O", 0.8848, 0.2309, 0.6], ["O", 0.122, 0.6308, 0.979], ["O", 0.6736, 0.9502, 0.7857], ["O", 0.2211, 0.6673, 0.6502], ["Sc", 0.7034, 0.3616, 0.6617], ["Si", 0.2654, 0.3407, 0.7621], ["O", 0.9161, 0.2775, 0.7984], ["O", 0.8897, 0.8866, 0.7834], ["O", 0.7701, 0.03, 0.9371], ["O", 0.0393, 0.23, 0.5319], ["O", 0.2204, 0.9987, 0.6871], ["O", 0.0836, 0.0586, 0.4774], ["Si", 0.1106, 0.9276, 0.9326], ["O", 0.2231, 0.8473, 0.9163], ["Sc", 0.0138, 0.8984, 0.586], ["Sc", 0.5089, 0.3449, 0.7587], ["O", 0.4108, 0.6261, 0.6913], ["O", 0.1884, 0.8505, 0.5666], ["Si", 0.3632, 0.8709, 0.9278], ["O", 0.6663, 0.2387, 0.5562], ["Sc", 0.7534, 0.8008, 0.5779], ["O", 0.3577, 0.3063, 0.725], ["O", 0.9915, 0.1892, 0.9494], ["O", 0.539, 0.511, 0.7491], ["Si", 0.9166, 0.561, 0.6893], ["Si", 0.7801, 0.892, 0.8148], ["O", 0.1702, 0.4314, 0.7423], ["Sc", 0.4745, 0.4926, 0.8352], ["O", 0.2222, 0.151, 0.8543], ["O", 0.5818, 0.5497, 0.4752], ["O", 0.6326, 0.8977, 0.5537], ["O", 0.9337, 0.4155, 0.5446], ["O", 0.7254, 0.7689, 0.8301], ["O", 0.3047, 0.4443, 0.6518], ["O", 0.4982, 0.0699, 0.7619], ["O", 0.467, 0.3226, 0.9496], ["O", 0.1145, 0.6154, 0.5598], ["O", 0.634, 0.6853, 0.7084], ["Si", 0.525, 0.9773, 0.5384], ["Si", 0.2776, 0.9633, 0.5657], ["O", 0.5083, 0.0835, 0.5726], ["O", 0.0577, 0.8577, 0.7246], ["Si", 0.665, 0.3795, 0.5601], ["O", 0.2099, 0.2137, 0.7749], ["O", 0.3785, 0.8728, 0.4543], ["O", 0.0122, 0.5288, 0.6526], ["O", 0.5698, 0.4902, 0.6657], ["O", 0.8487, 0.9135, 0.6162], ["O", 0.3168, 0.5096, 0.9535], ["O", 0.0212, 0.2709, 0.6862], ["O", 0.5921, 0.1154, 0.9723], ["O", 0.0487, 0.0071, 0.8974], ["O", 0.7035, 0.1828, 0.7779], ["O", 0.2444, 0.9904, 0.789], ["O", 0.4128, 0.6207, 0.6081], ["O", 0.2169, 0.0753, 0.5433], ["O", 0.8618, 0.5992, 0.4974], ["O", 0.0916, 0.3564, 0.5935], ["Sc", 0.4218, 0.2874, 0.6666], ["Sc", 0.8889, 0.0846, 0.8977], ["Si", 0.6518, 0.2152, 0.8242], ["O", 0.7162, 0.0875, 0.6135], ["Si", 0.5449, 0.9942, 0.8018], ["Si", 0.8531, 0.461, 0.5051], ["O", 0.7481, 0.8867, 0.6922], ["O", 0.2553, 0.2152, 0.6467], ["O", 0.5719, 0.3313, 0.8187], ["O", 0.0727, 0.5233, 0.4831], ["Sc", 0.0668, 0.6628, 0.6173], ["O", 0.189, 0.7347, 0.4895], ["Sc", 0.3062, 0.6168, 0.8982], ["O", 0.6191, 0.8783, 0.893], ["O", 0.1817, 0.0285, 0.9604], ["O", 0.3422, 0.8475, 0.7346], ["Si", 0.0791, 0.6575, 0.8402]]}, "structure_after_r2scan": {"lattice_angstrom": [[11.336, 0.0, 0.0], [0.0, 11.336, 0.0], [0.0, 0.0, 32.372]], "sites_fractional": [["Ga", 0.993, 0.9601, 0.4439], ["Ga", 0.2854, 0.2766, 0.4377], ["Ga", 0.0033, 0.4794, 0.4331], ["Ga", 0.2606, 0.765, 0.441], ["Ga", 0.4875, 0.9653, 0.4444], ["Ga", 0.7847, 0.2742, 0.4276], ["Ga", 0.5023, 0.4906, 0.4263], ["Ga", 0.7783, 0.7687, 0.4437], ["As", 0.1364, 0.3676, 0.3917], ["As", 0.3835, 0.119, 0.3992], ["As", 0.1264, 0.8704, 0.3942], ["As", 0.3737, 0.6299, 0.3938], ["As", 0.6336, 0.3694, 0.3882], ["As", 0.8823, 0.1093, 0.3971], ["As", 0.6364, 0.8774, 0.3969], ["As", 0.8783, 0.6235, 0.3968], ["Ga", 0.0016, 0.2454, 0.3506], ["Ga", 0.2518, 0.0031, 0.3527], ["Ga", 0.0002, 0.7485, 0.3508], ["Ga", 0.2526, 0.5039, 0.3494], ["Ga", 0.4951, 0.2402, 0.3501], ["Ga", 0.7473, 0.0012, 0.3504], ["Ga", 0.506, 0.7548, 0.352], ["Ga", 0.7574, 0.5071, 0.3489], ["As", 0.125, 0.125, 0.3064], ["As", 0.375, 0.375, 0.3064], ["As", 0.125, 0.625, 0.3064], ["As", 0.375, 0.875, 0.3064], ["As", 0.625, 0.125, 0.3064], ["As", 0.875, 0.375, 0.3064], ["As", 0.625, 0.625, 0.3064], ["As", 0.875, 0.875, 0.3064], ["Ga", 0.0, 0.0, 0.2626], ["Ga", 0.25, 0.25, 0.2626], ["Ga", 0.0, 0.5, 0.2626], ["Ga", 0.25, 0.75, 0.2626], ["Ga", 0.5, 0.0, 0.2626], ["Ga", 0.75, 0.25, 0.2626], ["Ga", 0.5, 0.5, 0.2626], ["Ga", 0.75, 0.75, 0.2626], ["As", 0.125, 0.375, 0.2189], ["As", 0.375, 0.125, 0.2189], ["As", 0.125, 0.875, 0.2189], ["As", 0.375, 0.625, 0.2189], ["As", 0.625, 0.375, 0.2189], ["As", 0.875, 0.125, 0.2189], ["As", 0.625, 0.875, 0.2189], ["As", 0.875, 0.625, 0.2189], ["Ga", 0.0, 0.25, 0.1751], ["Ga", 0.25, 0.0, 0.1751], ["Ga", 0.0, 0.75, 0.1751], ["Ga", 0.25, 0.5, 0.1751], ["Ga", 0.5, 0.25, 0.1751], ["Ga", 0.75, 0.0, 0.1751], ["Ga", 0.5, 0.75, 0.1751], ["Ga", 0.75, 0.5, 0.1751], ["As", 0.125, 0.125, 0.1313], ["As", 0.375, 0.375, 0.1313], ["As", 0.125, 0.625, 0.1313], ["As", 0.375, 0.875, 0.1313], ["As", 0.625, 0.125, 0.1313], ["As", 0.875, 0.375, 0.1313], ["As", 0.625, 0.625, 0.1313], ["As", 0.875, 0.875, 0.1313], ["Ga", 0.997, 0.0012, 0.0877], ["Ga", 0.2465, 0.2514, 0.0863], ["Ga", 0.9949, 0.5006, 0.0849], ["Ga", 0.2498, 0.75, 0.0905], ["Ga", 0.4995, 0.0034, 0.0868], ["Ga", 0.7464, 0.2553, 0.0872], ["Ga", 0.4976, 0.498, 0.0876], ["Ga", 0.7479, 0.757, 0.0862], ["As", 0.1206, 0.3723, 0.0393], ["As", 0.3751, 0.1299, 0.0422], ["As", 0.1285, 0.8744, 0.0482], ["As", 0.3671, 0.6233, 0.0473], ["As", 0.6178, 0.3729, 0.0405], ["As", 0.8599, 0.1202, 0.0435], ["As", 0.6253, 0.8854, 0.0415], ["As", 0.8742, 0.6368, 0.04], ["Ga", 0.9985, 0.2271, 0.0022], ["Ga", 0.2721, 0.9761, 0.0051], ["Ga", 0.028, 0.7463, 0.9991], ["Ga", 0.223, 0.5314, 0.0014], ["Ga", 0.5026, 0.2375, 0.9934], ["Ga", 0.7165, 0.0338, 0.9931], ["Ga", 0.4947, 0.7477, 0.0064], ["Ga", 0.6962, 0.5527, 0.0101], ["Si", 0.5261, 0.564, 0.7045], ["Si", 0.7068, 0.7395, 0.678], ["Sc", 0.332, 0.0086, 0.7312], ["O", 0.9342, 0.6696, 0.8399], ["Si", 0.3279, 0.5687, 0.6492], ["Si", 0.9023, 0.1625, 0.6913], ["O", 0.564, 0.2576, 0.7072], ["O", 0.9447, 0.0296, 0.5695], ["O", 0.8786, 0.376, 0.4594], ["O", 0.845, 0.684, 0.6814], ["O", 0.5499, 0.2419, 0.6275], ["Sc", 0.9116, 0.8785, 0.6798], ["Sc", 0.1234, 0.3518, 0.6595], ["O", 0.136, 0.613, 0.8779], ["Sc", 0.5848, 0.0252, 0.9079], ["Si", 0.1649, 0.119, 0.808], ["O", 0.2109, 0.2539, 0.4879], ["O", 0.2656, 0.0026, 0.6067], ["O", 0.8346, 0.4389, 0.8647], ["O", 0.9502, 0.2237, 0.8797], ["Sc", 0.5729, 0.5641, 0.603], ["O", 0.0093, 0.85, 0.9564], ["O", 0.7285, 0.2277, 0.8613], ["Sc", 0.304, 0.7562, 0.7885], ["O", 0.5523, 0.0875, 0.8387], ["Sc", 0.1269, 0.1775, 0.9068], ["O", 0.2872, 0.4938, 0.5332], ["O", 0.3995, 0.0837, 0.6729], ["O", 0.3759, 0.8527, 0.9804], ["O", 0.6562, 0.7546, 0.48], ["O", 0.4139, 0.9878, 0.9159], ["O", 0.7202, 0.3964, 0.5164], ["O", 0.8676, 0.0863, 0.7329], ["Si", 0.9781, 0.2843, 0.5749], ["O", 0.6522, 0.6374, 0.5508], ["Sc", 0.4362, 0.4618, 0.5099], ["Si", 0.8564, 0.0587, 0.6083], ["Sc", 0.779, 0.5945, 0.8463], ["O", 0.1896, 0.6618, 0.7414], ["Si", 0.2699, 0.0675, 0.6507], ["O", 0.5992, 0.6449, 0.982], ["O", 0.3732, 0.6487, 0.8328], ["O", 0.4576, 0.8713, 0.813], ["Si", 0.603, 0.1473, 0.5949], ["O", 0.4005, 0.3845, 0.4544], ["Sc", 0.2798, 0.6777, 0.5402], ["Si", 0.1384, 0.1423, 0.5079], ["Si", 0.8593, 0.3048, 0.8532], ["O", 0.9709, 0.5646, 0.735], ["Sc", 0.1325, 0.4272, 0.5331], ["O", 0.4211, 0.7429, 0.9094], ["O", 0.0985, 0.5415, 0.8022], ["O", 0.9252, 0.0575, 0.6561], ["O", 0.4467, 0.6535, 0.5162], ["O", 0.3401, 0.4008, 0.7901], ["O", 0.0315, 0.0645, 0.8054], ["O", 0.7108, 0.4239, 0.6019], ["O", 0.3692, 0.4494, 0.8851], ["O", 0.229, 0.2985, 0.9297], ["Si", 0.5893, 0.6542, 0.5053], ["O", 0.5269, 0.4217, 0.5599], ["Sc", 0.0512, 0.8959, 0.7818], ["Sc", 0.8671, 0.1131, 0.7948], ["O", 0.5321, 0.0191, 0.4951], ["Sc", 0.1828, 0.7921, 0.6937], ["O", 0.3935, 0.8888, 0.5476], ["Si", 0.3414, 0.3834, 0.9295], ["Si", 0.1043, 0.5524, 0.7526], ["O", 0.6678, 0.7083, 0.6303], ["O", 0.7919, 0.4588, 0.6927], ["O", 0.599, 0.5769, 0.8509], ["O", 0.8101, 0.9983, 0.8485], ["Sc", 0.01, 0.6748, 0.5096], ["O", 0.9161, 0.8309, 0.4682], ["O", 0.768, 0.2061, 0.6822], ["O", 0.0447, 0.8015, 0.6425], ["Sc", 0.6622, 0.1147, 0.7242], ["O", 0.9288, 0.7389, 0.5639], ["Sc", 0.5388, 0.7499, 0.857], ["O", 0.1388, 0.7686, 0.8154], ["O", 0.8838, 0.2149, 0.6016], ["O", 0.1183, 0.6306, 0.9799], ["O", 0.6697, 0.9494, 0.7879], ["O", 0.2081, 0.6483, 0.6486], ["Sc", 0.6862, 0.3526, 0.6617], ["Si", 0.2476, 0.3383, 0.7595], ["O", 0.8883, 0.28, 0.8054], ["O", 0.883, 0.8812, 0.787], ["O", 0.7606, 0.0124, 0.9394], ["O", 0.0661, 0.2195, 0.5421], ["O", 0.2049, 0.9833, 0.6838], ["O", 0.0551, 0.0721, 0.4771], ["Si", 0.1129, 0.9196, 0.9329], ["O", 0.2231, 0.8344, 0.9174], ["Sc", 0.011, 0.8801, 0.5862], ["Sc", 0.4942, 0.3253, 0.7587], ["O", 0.3967, 0.6138, 0.6912], ["O", 0.179, 0.836, 0.5621], ["Si", 0.3637, 0.8625, 0.9285], ["O", 0.657, 0.2235, 0.5569], ["Sc", 0.748, 0.7838, 0.5783], ["O", 0.3394, 0.2758, 0.7268], ["O", 0.991, 0.1685, 0.9525], ["O", 0.5272, 0.4914, 0.7471], ["Si", 0.8983, 0.5489, 0.6921], ["Si", 0.7731, 0.8872, 0.8178], ["O", 0.1613, 0.4287, 0.7335], ["Sc", 0.4543, 0.4864, 0.8332], ["O", 0.207, 0.1496, 0.8533], ["O", 0.5806, 0.5352, 0.475], ["O", 0.6311, 0.8842, 0.5538], ["O", 0.931, 0.3901, 0.5425], ["O", 0.7175, 0.7632, 0.8317], ["O", 0.2975, 0.4277, 0.6532], ["O", 0.4927, 0.0543, 0.7583], ["O", 0.4562, 0.3224, 0.9491], ["O", 0.1094, 0.5977, 0.5589], ["O", 0.617, 0.6736, 0.709], ["Si", 0.5202, 0.9619, 0.5404], ["Si", 0.2688, 0.9482, 0.5608], ["O", 0.5018, 0.0653, 0.5755], ["O", 0.0407, 0.8552, 0.7227], ["Si", 0.6586, 0.3643, 0.56], ["O", 0.1676, 0.2357, 0.7786], ["O", 0.3694, 0.8682, 0.4562], ["O", 0.9977, 0.517, 0.6571], ["O", 0.557, 0.4821, 0.6638], ["O", 0.8445, 0.8987, 0.6161], ["O", 0.3066, 0.5086, 0.953], ["O", 0.0052, 0.2567, 0.69], ["O", 0.5891, 0.1171, 0.9721], ["O", 0.0514, 0.9963, 0.8968], ["O", 0.681, 0.188, 0.7805], ["O", 0.2301, 0.0096, 0.7831], ["O", 0.4007, 0.6042, 0.6076], ["O", 0.2298, 0.0523, 0.5298], ["O", 0.8594, 0.5823, 0.4991], ["O", 0.0759, 0.3633, 0.5993], ["Sc", 0.408, 0.2677, 0.6667], ["Sc", 0.8883, 0.0636, 0.9033], ["Si", 0.6266, 0.2108, 0.8266], ["O", 0.7127, 0.0729, 0.6128], ["Si", 0.5347, 0.9853, 0.8002], ["Si", 0.8488, 0.4435, 0.5048], ["O", 0.7325, 0.8735, 0.6912], ["O", 0.2323, 0.2058, 0.6477], ["O", 0.541, 0.3219, 0.821], ["O", 0.0691, 0.5074, 0.4833], ["Sc", 0.0532, 0.6376, 0.6162], ["O", 0.1858, 0.7154, 0.4886], ["Sc", 0.2919, 0.6182, 0.8982], ["O", 0.6096, 0.874, 0.89], ["O", 0.1857, 0.0211, 0.9594], ["O", 0.3241, 0.839, 0.7335], ["Si", 0.0725, 0.6478, 0.8358]]}, "definitions": "The barrier for holes is the channel's valence edge less the insulator's, and that for electrons is the insulator's conduction edge less the channel's. By our own rule, the glass's valence edge passes over one filled level for every 20 anions, which in oxides usually puts it 0.2 to 0.7 eV under the highest, and with nitrogen can put it further. Its conduction edge passes over up to as many empty levels that are spread over fewer than ten atoms.", "run_times": ["r²SCAN and HSE06 on the channel's crystal in our DFT code (8 atoms): 46 s on 16 vCPUs (Intel Xeon).", "melt, quench and vibrations of the glass with PET-MAD, 6 runs (110 atoms): 1,724 to 2,504 s each on 4 vCPUs (AMD EPYC).", "r²SCAN relaxation of the glass in our DFT code, 6 runs (110 atoms): 144 to 370 s each on 16 vCPUs (AMD EPYC, Intel Xeon).", "levels of the glass in our DFT code, once with HSE06 and twice with dielectric-dependent PBE0, 6 runs (110 atoms): 204 to 1,012 s each on 16 vCPUs (AMD EPYC).", "melt and quench of the insulator on the channel with PET-MAD, 10 runs (243 atoms): 618 to 1,673 s each on 16 vCPUs (AMD EPYC, Intel Xeon).", "r²SCAN relaxation of the stack in our DFT code, 10 runs (243 atoms): 191 to 976 s each on 16 vCPUs (AMD EPYC, Intel Xeon)."]}